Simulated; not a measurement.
{"formula": "CoSb3", "space_group": "Im-3", "property": "relaxed structure and ground state", "method": {"name": "revPBE", "program": "dft", "in_general": "The crystal is relaxed with density functional theory in a plane-wave PAW code, using revPBE, a GGA functional, with spin. DFT starts from a learned potential's guess (PET-MAD or PET-OMat) where that lies near the starting structure, and from the starting structure too where the guess goes far. A few collinear magnetic orders are tried wherever a moment survives, and the relaxation keeps the starting symmetry unless such an order lowers it. All this is at 0 K, for perfectly ordered crystals, without zero-point energy, spin–orbit coupling, a Hubbard U or long-range dispersion forces."}, "structure": {"cell": {"a": 9.167}, "sites": [["Co", "8c", 0.25, 0.25, 0.25], ["Sb", "24g", 0, 0.1591, 0.3339]], "relaxed_in": "revPBE", "starting_structure": "a measured one from the Crystallography Open Database", "before_relaxation": {"space_group": "Im-3", "cell": {"a": 9.035}, "sites": [["Co", "8c", 0.25, 0.25, 0.25], ["Sb", "24g", 0, 0.1602, 0.3351]]}}, "values": {"volume_Å3_per_atom": 24.07, "density_g_per_cm3": 7.32, "formation_energy_eV_per_atom": -0.157, "band_gap_eV": 0.12, "least_direct_gap_eV": 0.12, "magnetic_order": "none"}, "measured": ["Measured at an unlisted temperature: a = 9.035 Å (Acta Chemica Scandinavica A 28, 99, 1974; COD 9015513). The relaxed volume is 4.5% larger. In the measured cell, the relaxed fractional coordinates put every atom within 0.02 Å of its measured place."], "notes_on_the_results": {"notes": ["Relaxed CoSb₃: space group Im-3, 16 atoms in the primitive cell, 24.07 Å³ per atom, 7.32 g/cm³", "Neighbours: Co has 6 Sb at 2.56 Å [octahedron, angles 86 to 94°]. Sb has 2 Co at 2.56 Å (127° apart) and 2 Sb at 2.92 and 3.05 Å.", "Formation energy: −0.157 eV per atom, from ferromagnetic hcp Co (space group P6_3/mmc) and rhombohedral Sb (space group R-3m).", "Magnetism: no moments survive from a start with parallel spins.", "Band gap (revPBE): 0.12 eV, direct, at Γ."]}, "run_times": {"this_calculation": ["revPBE single point, 5 runs (16 atoms): from 10 s (32 k-points, light settings) to 24 s (32 k-points, spin-polarised, light settings) on 4 vCPUs, summing to 86 s.", "revPBE relaxation (16 atoms, 4×4×4 k-mesh, 6 steps): 48 s on 4 vCPUs (Intel Xeon).", "revPBE single point with band energies, 3 runs (16 atoms, 4×4×4 k-mesh): from 14 s (bands at 2 k-points) to 44 s (bands at 38 k-points) on 4 vCPUs (AMD EPYC), summing to 74 s.", "Together these used 14 vCPU-minutes."]}}